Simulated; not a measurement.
{"formula": "Ni3Sn4", "space_group": "R-3m", "property": "optical response and colour of a metal", "method": {"name": "r²SCAN", "program": "dft", "known_error": "In our tests on 21 metals, its reflectance near 633 nm missed the measured one by 4 percentage points in the median, but by 19 to 28 in copper, TiN and AuAl₂, and in an earlier test by 38 in VN."}, "notes": ["The spectrum is that of independent particles, without local fields or spin–orbit coupling. The free electrons' damping isn't calculated, but taken as 0.1 eV. The transitions between bands are smeared by 0.1 eV, and their lifetimes, which would smooth peaks and dips, are left out.", "A reflectance is a flat surface's at normal incidence, and the colour is that of its mirror reflection in daylight. They and ε are means over polarisations. The film is free-standing and has that mean ε, and the sunlight is AM1.5G. The sphere is far smaller than the wavelength, and a value for a range is a mean over photon energy.", "The lowest plasmon is taken as the first energy at which ε₁ rises through zero with an ε₂ under 2, or under 5 if that zero is sharp. The strongest peak of energy loss can lie far higher. Over 8 eV ε₁ often grazes zero, so the plasmon can be many eV wide, and another zero could have counted. Its energy hasn't been tested against measurement.", "The remaining notes are on the crystal's structure and ground state.", "r²SCAN puts grey tin, the reference for Sn, about 0.1 eV per atom too far below white tin, the metal (against the real difference in Mehl et al., arXiv:2010.07168). So a metal's formation energy can be about 0.1 eV too high for each Sn atom, as our fit to measured intermetallics also finds, with a wide scatter. That changes its energy above the hull only where elemental Sn is a competing phase."], "caution": "The crystal's structure or ground state is in some doubt; see the notes after the results.", "structure": {"cell": {"a": 4.1, "c": 26.272}, "sites": [["Ni", "3a", 0, 0, 0], ["Ni", "6c", 0, 0, 0.0951], ["Sn", "6c", 0, 0, 0.2014], ["Sn", "6c", 0, 0, 0.3789]], "relaxed_in": "r²SCAN", "starting_structure": "a calculated one from the Alexandria database"}, "values": {"unscreened_plasma_energy_of_free_electrons_eV": 6.18, "least_unscreened_plasma_energy_over_polarisations_eV": 4.55, "polarisation_of_plasmon_and_onset": "across c", "lowest_plasmon_eV": 15.18, "interband_onset_eV": null, "reflectance_percent": {"450 nm": 57, "550 nm": 55, "633 nm": 56, "650 nm": 55}, "permittivity_at_633_nm": {"ε1": 2.2, "ε2": 22}, "interband_ε2": {"0.5 eV": 48, "0.75 eV": 26, "1 eV": 25, "1.25 eV": 17, "1.5 eV": 19, "2 eV": 22, "3 eV": 17, "5 eV": 8.1}, "colour_CIELAB": {"L*": 79, "a*": 1, "b*": -1, "C*": 2}, "sunlight_absorbed_by_an_opaque_piece_percent": 38, "daylight_through_a_10_nm_film_percent": 20, "width_of_hyperbolic_range_eV": 0.0, "absorption_of_a_small_sphere_in_water_um2_per_um3": {"400 to 700 nm": 13, "700 to 1350 nm": 5.4}, "mean_interband_ε2_from_800_to_2500_nm": 25}, "ground_state": {"method": "r²SCAN", "program": "dft", "energy_above_hull_meV_per_atom": 12, "magnetic_order": "none"}, "notes_on_the_results": {"notes": ["The free electrons' plasma energy is 6.18 eV (6.8 across c and 4.6 along c). The plasmon is given for light polarised across c, where the crystal conducts best. With the transitions between bands, the lowest plasmon lies at 15.18 eV, where that polarisation's ε₁ rises through zero and ε₂, with the free electrons' part, is 0.54.", "Up to 8 eV, the mean ε₂ of the transitions between bands has a local peak of 22 at 2.1 eV. For light polarised across c, the ε₂ of the transitions between bands is already over 1 at 0.3 eV, the lowest energy that is looked at, so no onset is given. A clear window, in which it stays under 1 just above the plasmon, is looked for only where the plasmon lies under 5 eV.", "At 633 nm, by axis, ε is −3.6 + 20i across c and 14 + 25i along c. Depending on the polarisation, it reflects 57% across c and 53% along c, a contrast of 5 points by the unrounded values.", "The absorption of a small sphere of it in water has no strong, clear peak between 0.5 and 5 eV, but rises to 62 μm² per μm³ by 5 eV. The sphere's plasmon needs ε₁ near −3.5 and a small ε₂.", "From 1.12 eV to 3.19 eV, ε₁ is negative for one polarisation and positive for another. But to count as hyperbolic it has to be larger in size than ε₂ in both, and no such range is 0.05 eV wide. Within that stretch it comes nearest at 1.38 eV, where ε is −12 + 19i across c and 10 + 17i along c.", "The remaining notes are on the crystal's structure and ground state.", "Another structure of this formula, a measured one (COD 2106093) in space group C2/m, lies 5 meV per atom below the crystal."]}, "run_times": {"this_property": ["r²SCAN single point with independent-particle optics (7 atoms, 578 k-points, 53 empty bands): 23 min on 4 vCPUs (AMD EPYC)."]}}